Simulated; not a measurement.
{"formula": "MgTeO4", "space_group": "P2/c", "property": "point defect", "of": {"defect": "interstitial O"}, "method": {"name": "HSE06 supercell at one k-point, with the atoms held where r²SCAN left them after a search in PBEsol, and corrected for its size", "program": "VASP 6.6.1, with our DFT code for the band gap and the permittivities, and pydefect 0.10.1 for the correction"}, "notes": ["Charges from +2 to −2 were calculated, in a supercell of 96 atoms whose images lie 10.9 Å apart. There, at one mean-value k-point, away from Γ, VASP relaxed 16 defect structures with PBEsol, and then, with r²SCAN, the best at each charge that the defect held. A relaxation stops, often at its first step in the second functional, once it is predicted to gain under 4 meV more in the first or 8 meV in the second, and that gain is counted. One that runs out of steps may have up to 50 meV left. The size correction (after Kumagai and Oba) uses a static permittivity of 8.5 to 11.0 by axis.", "VASP then ran HSE06 on four of the defect's structures and on the perfect cell, with the atoms held. Those are the states that were stable in r²SCAN or might become so, and the hybrid hasn't tested any other charge. The valence-band top is the perfect cell's highest level, moved by r²SCAN's step from its k-point to the true top, and the gap of 3.6 eV is HSE06's by our DFT code. These values leave out spin–orbit coupling, which hardly changes the ground state's gap.", "Each charge's spin was chosen at a k-point that splits degenerate levels, and in PBEsol unless another came close there, so a higher one may be the true one. Only its likeliest places were calculated, so a lower one may have been missed. Only the nearest neighbours are listed, so longer bonds may be left out.", "The remaining notes are on the crystal's structure and ground state.", "The gap in r²SCAN is typically 20 to 30% too narrow, by our tests."], "caution": "Some of these results are doubtful; see the notes after them.", "values": {"host_band_gap_eV": 3.62, "stable_charges": null, "transition_levels": [{"charges": "+2/+1", "above_valence_band_eV": null, "below_conduction_band_eV": null}, {"charges": "+1/0", "above_valence_band_eV": 1.17, "below_conduction_band_eV": 2.44}]}, "structure": {"cell": {"a": 4.689, "b": 5.599, "c": 5.038, "beta": 93.11}, "sites": [["Mg", "2e", 0, 0.1525, 0.25], ["Te", "2f", 0.5, 0.6662, 0.25], ["O", "4g", 0.24, 0.1229, 0.5949], ["O", "4g", 0.2818, 0.395, 0.0665]], "relaxed_in": "r²SCAN", "starting_structure": "a calculated one from the Materials Project"}, "ground_state": {"method": "r²SCAN", "program": "our DFT code", "energy_above_hull_meV_per_atom": 0, "magnetic_order": "none"}, "notes_on_the_results": {"notes": ["The study in r²SCAN has these doubts. At a charge of +2, but for the move of the valence-band top to HSE06's, holes are bound hardly more deeply than in the perfect crystal, if at all, and may lie on the host. So that charge isn't counted. Whether a charge more positive than +1 is stable isn't known, since that turns on an energy that this method can't give. The hybrid ran only on its structures, so a level beside a charge of +2 isn't settled here either.", "As the Fermi level rises through the gap, the defect's charge seems to go from +2 to +1, then 0. (+2/+1) isn't settled, and came out 0.14 eV above the valence-band top and 3.48 eV below the conduction-band bottom. (+1/0) lies 1.17 eV above the valence-band top and 2.44 eV below the conduction-band bottom. No negative state was found to be stable in the gap.", "Counting from the valence-band top, the study from r²SCAN's energies, in the same gap, has (+2/+1) at 0.36 eV; (+1/0) at 1.23 eV. Not all of that study's levels are settled.", "At a charge of 0, it has 1 O at 1.42 Å. At a charge of +1, with one unpaired electron and 64% of the atoms' spin on one O, it has 1 O at 1.36 Å. At a charge of +2, it has 1 O at 1.37 Å.", "At a charge of +1, HSE06 leaves a force of 1.5 eV/Å, net of any in the perfect cell, on an atom, so that state might gain up to some tenths of an eV by relaxing.", "That near the valence-band top, and at so high a charge, (+2/+1) may not lie in the gap at all, given the error of the correction for the cell's size.", "HSE06 often makes so wide a gap too narrow, by a few tenths of an eV or, in the widest, by over 2 eV, so levels may lie further from one edge or both than is given, and one just inside the true gap may be missed."], "on_the_method": {"known_error": "This sort of defect wasn't checked systematically, but donors' levels deeper than 0.1 eV were 0.3 eV from measured ones on average, and anion vacancies' 0.5 eV."}}, "run_times": {"this_property": ["Our DFT code, r²SCAN single point (12 atoms, 72 k-points): 8 s on 4 vCPUs (Intel Xeon Platinum 8488C).", "Our DFT code, HSE06 single point with band energies (12 atoms, 72 k-points, bands at 1 k-point): 50 s on 16 vCPUs (Intel Xeon).", "Our DFT code, r²SCAN single point with band energies (12 atoms, 160 k-points, bands at 4 k-points): 12 s on 4 vCPUs (Intel Xeon).", "Our DFT code, r²SCAN DFPT Γ-point phonons, permittivity and Born charges with their ground state (12 atoms, 108 k-points, further k-points of its own for the field's response): 76 s on 4 vCPUs (AMD EPYC).", "pydefect, finite-size charge corrections, 18 runs: 2 to 3 s each on 4 vCPUs, summing to 42 s.", "Its runs, timed or not, include those on the perfect crystal, and the semilocal search for the defect's structures."]}}